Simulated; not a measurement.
{"formula": "Cs2PdI6", "space_group": "I4/mmm", "property": "refractive index and optical absorption", "method": {"name": "r²SCAN+rVV10 by independent particles, moved to HSE06's gap, without excitons, local fields, phonons or spin–orbit coupling", "program": "dft", "known_error": "In our tests on 54 crystals with direct gaps over 1.2 eV, it missed the refractive index measured below the gap by 3% on average, while Abbe numbers were about a quarter too high, and absorption near the edge was often only half the measured."}, "notes": ["If p, d or f levels of I form a band edge, spin–orbit coupling mixes them, which can brighten a weak or forbidden transition, though not one that parity forbids, and can shrink the spread between polarisations.", "The onsets share the error of HSE06's gap. In our tests on nine compounds of Pd, Pt or Ir without moments, none an oxide, fluoride or chloride, HSE06 missed the measured gap by 0.3 eV on average, either way.", "Coordinates of k are in the reciprocal axes of the conventional cell.", "The remaining notes are on the crystal's structure and ground state.", "A real form can lie above another if it is made at high pressure or temperature. DFT can also misrank two forms, as r²SCAN puts rutile above anatase, and hcp Co above bcc.", "With spin–orbit coupling a gap in r²SCAN+rVV10 is usually too narrow, so it needn't be nearer the real one than the gap without."], "caution": "Some of these results are doubtful; see the notes after them.", "structure": {"cell": {"a": 8.949, "c": 9.039}, "sites": [["Cs", "4d", 0, 0.5, 0.25], ["Pd", "2a", 0, 0, 0], ["I", "4e", 0, 0, 0.3397], ["I", "8h", 0.2094, 0.2094, 0]], "relaxed_in": "r²SCAN+rVV10", "starting_structure": "a measured one from the Crystallography Open Database"}, "values": {"refractive_index_at_long_wavelengths": 2.84, "electronic_permittivity": 8.38, "refractive_index_at_589_nm": 2.66, "refractive_index_at_589_nm_by_polarisation": {"across c": 3.11, "along c": 1.76}, "birefringence_at_long_wavelengths": 1.179, "birefringence_at_589_nm": 1.352, "abbe_number": null, "onset_of_direct_absorption_at_1_per_μm_eV": 1.33, "onset_above_band_gap_eV": 0.36, "onset_of_direct_absorption_at_10_per_μm_eV": 1.54, "direct_absorption_at_589_nm_per_μm": 30, "efficiency_of_an_ideal_solar_cell_0.5_μm_thick_by_direct_absorption_percent": 21.5}, "ground_state": {"method": "r²SCAN+rVV10", "program": "dft", "energy_above_hull_meV_per_atom": 16, "magnetic_order": "none"}, "notes_on_the_results": {"notes": ["Every transition is moved up by 0.51 eV, which makes the least direct gap 1.29 eV, as in HSE06. The band gap in HSE06 is 0.97 eV, and without phonons nothing is absorbed between the two.", "The transition across r²SCAN+rVV10's least direct gap, at the zone-boundary point k = (0.5, 0.5, 0), is weak: its Kane energy 2|p|²/m is 0.05 eV, as a mean over polarisations (0.08 across c and 0.00 along c). The first transition at that point whose mean Kane energy is 1 eV or more lies 0.42 eV higher.", "Some polarisation reaches 1 per μm at 1.31 eV, and at 1.46 eV all of them do, a spread of 0.15 eV. By axis, it is first reached at 1.31 eV across c and 1.46 eV along c.", "Up to 8 eV, the mean ε₂, smoothed by 0.1 eV, has 5 peaks, of which the lowest in energy and the most prominent are 19 at 1.7 eV, 8.8 at 2.6 eV, 2.5 at 4.6 eV and 5.7 at 7.3 eV.", "Light of 589 nm lies above the direct gap, so the index there is the real part of a complex one, which we haven't tested and which can change fast with the wavelength. The mean index doesn't rise from 656 nm to 486, where it is 2.74 and 2.49, so it has no Abbe number.", "The mean indices, the absorption, its onsets and the efficiency are from n and k averaged over the three principal polarisations, whose permittivities are the eigenvalues of the complex tensor. The electronic permittivity is the mean of those eigenvalues in the static limit, and so needn't be the mean index squared. At 589 nm the three polarisations have indices of 1.76, 3.11 and 3.11, and coefficients 4πk/λ of 83, 3.8 and 3.8 per μm. Where the polarisations differ much, a real film or powder can be far from their mean, depending on its grains' size and orientation. Strong transitions at lower photon energies push at least one polarisation's ε₁ near or below zero there. Local fields and those transitions' lifetimes would move and weaken that resonance, so the values at this wavelength are only rough.", "Sunlight (AM1.5G) offers 50.0 mA/cm² above the band gap of 0.97 eV, of which a film 500 nm thick on a mirror, with no reflection at its front, absorbs 34.9 by direct transitions. With only the radiative loss of a perfect absorber with that gap, a film's efficiency would be 21.5%. With so indirect a gap a real film also absorbs with a phonon's help, as silicon does, and could be far more efficient.", "Spin–orbit coupling, which is left out, narrows the least direct gap by 0.11 eV, and may move the onsets by as much.", "The remaining notes are on the crystal's structure and ground state.", "The crystal lies 16 meV per atom above another structure of this formula, a measured one (COD 4300059) in space group Fm-3m.", "In r²SCAN+rVV10, a gap as narrow as this crystal's is often half the real one, or less."]}, "run_times": {"this_property": ["HSE06 single point with band energies (9 atoms, 45 k-points, bands at 5 k-points): 25 s on 16 vCPUs (AMD EPYC).", "HSE06 single point (9 atoms, 45 k-points): 22 s on 16 vCPUs (AMD EPYC).", "r²SCAN+rVV10 single point with independent-particle optics (9 atoms, 5×5×5 k-mesh, 135 bands, k·p interpolation between the k-points): 74 s on 4 vCPUs (AMD EPYC).", "r²SCAN+rVV10 single point with independent-particle optics (9 atoms, 5×5×5 k-mesh, 1 k-point for the optics, 22 empty bands): 30 s on 4 vCPUs (AMD EPYC).", "Together these used 19 vCPU-minutes."]}}